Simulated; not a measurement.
{"formula": "CrFe11Si4", "space_group": "R-3m", "property": "relaxed structure and formation energy", "method": {"name": "r²SCAN", "program": "dft", "known_error": "On magnetic metals in our tests, it missed measured formation enthalpies by 0.08 eV per atom and volumes by 2% on average. Its competing phases and elements may have used any of our builds. Put on one zero, their energies agreed within 0.13 meV per atom in nine of ten, but about one magnetic run in fifty ended in another state."}, "notes": ["A learned potential took the relaxation's first steps, and DFT finished it. No distortion of lower symmetry was looked for, except any that an order of spins or orbitals brings, so the crystal may be unstable against one.", "The hull is built from a list of measured and predicted phases of these elements, in the same method. Most of those were relaxed by a learned potential and then loosely by DFT, which in a few left the potential's cell as it was.", "In our tests the cohesive energies of 22 transition metals missed by 0.4 eV per atom on average, and a compound carries its elements' errors in proportion.", "The states at the Fermi level are averaged over about 0.1 eV.", "A label such as Fe1 counts that element's sites, in the structure's order.", "Our list of phases has no other structure of this formula, so none was compared.", "The relaxed crystal is itself among the listed phases, one from the Materials Project.", "r²SCAN puts the magnetic metals Cr, Fe and Co too low in energy beside many of their compounds, so one that has been made can seem unstable, most of all where that element is among its competing phases. In our tests, the formation energies of CoSb, Co₂P, Zr₂Co, HfCo₂, FeGe, FeSi and Cr₃Si lay about 0.1 to 0.2 eV per atom above measured ones, but those of Pt's alloys with Cr or Fe (CrPt₃, FePt, FePt₃ and Fe₃Pt) lay about as far below.", "r²SCAN can give a metal moments that are too large, or that the real one lacks, and can choose the wrong order."], "structure": {"cell": {"a": 3.983, "c": 38.78}, "sites": [["Cr", "3a", 0, 0, 0], ["Fe", "3b", 0, 0, 0.5], ["Fe", "6c", 0, 0, 0.0615], ["Fe", "6c", 0, 0, 0.1877], ["Fe", "6c", 0, 0, 0.25], ["Fe", "6c", 0, 0, 0.3139], ["Fe", "6c", 0, 0, 0.4373], ["Si", "6c", 0, 0, 0.1249], ["Si", "6c", 0, 0, 0.3752]], "relaxed_in": "r²SCAN", "before_relaxation": {"source": "a calculated one from the Materials Project", "space_group": "R-3m", "cell": {"a": 3.949, "c": 38.796}, "sites": [["Cr", "3a", 0, 0, 0], ["Fe", "3b", 0, 0, 0.5], ["Fe", "6c", 0, 0, 0.0615], ["Fe", "6c", 0, 0, 0.1876], ["Fe", "6c", 0, 0, 0.2495], ["Fe", "6c", 0, 0, 0.3133], ["Fe", "6c", 0, 0, 0.4372], ["Si", "6c", 0, 0, 0.1251], ["Si", "6c", 0, 0, 0.3753]]}}, "values": {"formation_energy_eV_per_atom": -0.168, "energy_above_hull_meV_per_atom": 44, "cohesive_energy_eV_per_atom": 4.76, "band_gap_eV": 0.0, "states_at_fermi_level_per_eV_per_atom": 0.61, "unenhanced_sommerfeld_coefficient_mJ_per_K2_per_mol_of_atoms": 1.44, "density_g_per_cm3": 7.28, "volume_Å3_per_atom": 11.1, "magnetic_order": "antiferromagnetic", "kind_of_order_is_decided_in_this_method": true, "net_moment_μB_per_formula_unit": 0.0, "dimensions_of_bonding": 3, "is_polar": false, "nearest_neighbours_Å": {"Cr–Fe": 2.38, "Fe–Si": 2.38, "Fe–Fe": 2.42}, "neighbours": {"Cr": "8 Fe (2 at 2.38 and 6 at 2.42 Å) and 6 Si at 2.81 Å", "Fe1 and Fe4": "8 Fe at 2.42 to 2.48 Å and 6 Si at 2.81 Å", "Fe2": "1 Cr at 2.38 Å, 4 Si (3 at 2.42 and 1 at 2.46 Å) and 9 Fe (3 at 2.45, 3 at 2.82 and 3 at 2.83 Å)", "Fe3 and Fe6": "10 Fe (4 at 2.42 to 2.44 and 6 at 2.81 to 2.83 Å) and 4 Si at 2.41 to 2.44 Å", "Fe5": "4 Si (1 at 2.38 and 3 at 2.46 Å), 3 Cr at 2.42 Å and 7 Fe (1 at 2.48, 3 at 2.75 and 3 at 2.82 Å)", "Si1": "14 Fe (8 at 2.43 to 2.46 and 6 at 2.81 Å)", "Si2": "11 Fe (8 at 2.38 to 2.46 and 3 at 2.81 Å) and 3 Cr at 2.81 Å"}, "shortest_distances_of_other_pairs_Å": {"Si–Si": 3.96, "Cr–Cr": 3.98}, "lowest_mixture_of_other_formulas": [{"formula": "Fe3Si", "space_group": "Pm-3n", "share_of_atoms": 0.917, "formation_energy_eV_per_atom": -0.217, "structure_is_from": "our own calculations"}, {"formula": "Cr3Si", "space_group": "Pm-3n", "share_of_atoms": 0.083, "formation_energy_eV_per_atom": -0.161, "structure_is_from": "the Materials Project"}], "energy_above_that_mixture_meV_per_atom": 44}, "notes_on_the_results": {"notes": ["The formation energy is relative to antiferromagnetic bcc Cr, ferromagnetic bcc Fe and diamond Si.", "The Fe₃Si in the mixture lies 15 meV per atom below a measured form, which is in space group Fm-3m (COD 9015475)."]}, "run_times": {"relaxation_and_ground_state": ["The learned potential PET-OMat, first guess at the structure, which DFT may not use (16 atoms): 9 s on 4 vCPUs (Intel Xeon).", "r²SCAN single point (16 atoms, 64 k-points, spin-polarised): 4.2 min on 4 vCPUs (AMD EPYC).", "r²SCAN single point (16 atoms, 256 k-points, spin-polarised, light settings): 34 s on 16 vCPUs (AMD EPYC).", "r²SCAN relaxation, 5 runs (spin-polarised): from 17 s (16 atoms, 256 k-points, 6 steps) to 67 s (32 atoms, 120 k-points, 7 steps) on 16 vCPUs (AMD EPYC), summing to 2.9 min.", "r²SCAN single point (16 atoms, 256 k-points, light settings): 11 s on 4 vCPUs (AMD EPYC).", "r²SCAN single point, 94 runs (spin-polarised): from 7 s (16 atoms, 256 k-points, light settings) to 80 s (32 atoms, 578 k-points) on 16 vCPUs (AMD EPYC), summing to 31 min.", "r²SCAN single point with band energies (32 atoms, 578 k-points, bands at 72 k-points, spin-polarised): 2.0 min on 16 vCPUs (AMD EPYC).", "Together these used 9.9 vCPU-hours."]}}